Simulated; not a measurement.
{"what": "Modifying a surface, as before an etch: O replaced by 2 Br, on bare rutile SnO₂(110)", "coverage": "1 exchange in the cell, which is 0.8 per nm², or 1/6 for each (1×1) cell of the unreconstructed face", "series": "The coverage changes, through 1, 2, 3, 4, 6 and 9 in the cell.", "method": "Plane-wave PAW DFT in our DFT code, with a smooth cutoff centred on 570 eV, a Γ-centred 2×2 mesh, a dipole correction, and Gaussian smearing of 0.02 eV, extrapolated to zero. Slabs and gases were relaxed in r²SCAN+rVV10. RPBE, rev-vdW-DF2 and HSE06 are single points on the r²SCAN+rVV10 structures and lattice, and of those only rev-vdW-DF2 has dispersion. The cell keeps the untreated lattice, so a modified layer can be strained. Energies have no zero-point, thermal or spin–orbit terms, and none is a barrier. Each slab's energy had a search for lower electronic states, spin-polarised ones included (a lighter one in HSE06). Each gas is the lowest of a few shapes, in each functional's own lowest spin, which needn't be the measured ground state.", "starting_surface": "Sn₄₈O₉₆, over 128.8 Å². The slab was cut from the bulk crystal, with 4 trilayers, of which the lowest 2 are held. Its back is bare and relaxed. Binding on this face changes with the number of layers. On the bare slab, split water is bound about 0.1 eV (6%) more weakly than with five or six.", "search": "Basin hopping with short anneals, on the learned potentials PET-MAD-XS and PET-MAD-S (1.6), which have no spin, tried 5,837 structures, with the added atoms on the surface, in its bonds and beneath it. The lowest structures with other added elements were also tried here, first on a learned potential. The surface's own atoms could move, but none was added or lost beyond the exchange, which fixes only the net composition. A structure didn't count if a molecule had come off, if two like added atoms had bonded, if one lay among the held atoms, or if it stood over 6 Å above the starting top. DFT calculated 3 of them and relaxed 2, with PET-MAD-S choosing the optimiser's steps. The lowest in this cell needn't be the real surface's form, nor one that it can reach.", "known_errors": "This surface's values haven't been checked against measurements. On elemental metals, r²SCAN+rVV10 overbound 14 measured adatoms by a mean 12% of their bonds (0.41 eV), and RPBE erred by 5%. Against nine measured enthalpies of reactions among main-group gases, the bare electronic energies were off by a mean 2% (0.16 eV) in r²SCAN+rVV10, 8% in RPBE, 5% in rev-vdW-DF2 and 2% in HSE06. Against four of tungsten's fluorides, which also lack spin–orbit coupling, r²SCAN+rVV10 overbound by a mean 7% (0.9 eV). Removal energies haven't been checked against measurements, and aren't etch rates. They can jump by several eV between coverages, with how well the hole heals. Of about 1,600 whose remaining atoms another calculation also reached, a fifth were over 10% lower with the rest in its lowest known form. RPBE's removal energies can be far below the others'. In one test each on Si, TiN and HfO₂, relaxing the slabs in RPBE at its own volume raised them by 1, 5 and 19% (up to 0.65 eV), which closed under a fifth of that difference. A second search, twice as hard and from another seed, ended over 0.05 eV a cell above or below the first in 3 of 78 plain overlayers, and in 33 of 76 rebuilt layers. Those 33 differed by a median 3% of the mean reaction energy (0.04 eV), and four by over 10%. On the same structures and one k-point, VASP differed from our DFT code by a mean 0.7% in both 173 reaction energies (0.01 eV) and 100 removal energies (0.03 eV).", "lowest_structure_in_r²SCAN+rVV10": "The added atoms lie on the surface, and break none of its back bonds.", "reaction_energies_eV (negative is downhill)": [{"reaction": "O(surface) + 2 HBr(g) → 2 Br(surface) + H₂O(g)", "mean_from_the_starting_surface": {"r²SCAN+rVV10": -2.54, "RPBE": -1.53, "rev-vdW-DF2": -2.22, "HSE06": -2.19}, "methods_on_its_sign": "they agree"}, {"reaction": "O(surface) + Br₂(g) → 2 Br(surface) + 1/2 O₂(g)", "mean_from_the_starting_surface": {"r²SCAN+rVV10": -1.1, "RPBE": -0.12, "rev-vdW-DF2": -0.68, "HSE06": -0.66}, "methods_on_its_sign": "they agree"}], "the_modified_layer": {"about": "All in r²SCAN+rVV10, as means over each group. For the surface's own atoms, two numbers are the values before and after the modification. Bonds are judged by distance. A back bond joins two of the starting surface's atoms, other than H and terminal groups, and counts as broken once it's 25% longer or another atom has gone into it. ICOHP (more negative for a stronger covalent bond, and not a bond energy) and the bond order ICOBI come from our DFT code's own, still provisional projection, and compare only between bonds of the same elements. Bader's charges are left out where their basins are in doubt. Löwdin's depend on the projection, and show only trends.", "added_atoms": [{"atoms": "1 Br, bonded to 2 Sn", "height_over_those_Å": 2.03, "Bader_charge_e": -0.49, "Löwdin_charge_e": -0.14, "Br–Sn": {"length_Å": 2.661, "ICOHP_eV": -3.42, "ICOBI": 0.49}}, {"atoms": "1 Br, bonded to 1 Sn", "height_over_those_Å": 2.5, "Bader_charge_e": -0.5, "Löwdin_charge_e": -0.27, "Br–Sn": {"length_Å": 2.5, "ICOHP_eV": -5.2, "ICOBI": 0.78}}], "lowest_and_highest_added_atom_over_the_starting_top_Å": [0.75, 1.18], "mean_distance_to_the_nearest_like_added_atom_Å": {"Br": 4.61}, "the_surface's_atoms": [{"atoms": "3 Sn, bonded to 1 Br of the added atoms", "rise_Å": 0.0, "Bader_charge_e": [2.55, 2.47], "change_of_Löwdin_charge_e": -0.14, "back_bonds_an_atom": {"before": 5.7, "kept": 5.0, "lost_in_the_exchange": 0.7}, "kept_back_bonds": {"to": "O", "length_Å": [2.081, 2.073], "ICOHP_eV": [-4.54, -4.57], "ICOBI": [0.497, 0.493]}}], "broken_back_bonds_in_the_cell": 0}, "levels_eV": {"about": "The edges are the highest filled and lowest empty levels on the mesh, from the vacuum over the top face. The whole slab's are often states of its untreated back, so the upper half's take only levels with a third or more of their weight above about the starting slab's middle, and can jump by 1 eV or more as a level crosses that share. They are a thin slab's, which may be surface states, and aren't the bulk's ionisation energy or electron affinity.", "edges": {"r²SCAN+rVV10": {"before": {"whole_slab": [-7.85, -6.41], "upper_half": [-7.85, -6.41]}, "after": {"whole_slab": [-7.32, -6.43], "upper_half": [-7.32, -6.43]}}, "HSE06": {"before": {"whole_slab": [-8.66, -6.23], "upper_half": [-8.66, -6.23]}, "after": {"whole_slab": [-7.89, -6.25], "upper_half": [-7.89, -6.25]}}}, "rise_of_the_vacuum_level_over_the_held_atoms'_potential": {"r²SCAN+rVV10": 0.07, "RPBE": 0.09, "rev-vdW-DF2": 0.04, "HSE06": 0.06}}, "other_structures": {"others_that_r²SCAN+rVV10_relaxed_to_within_0.01_to_0.2_eV_a_cell": 1}, "structure": {"about": "Relaxed in r²SCAN+rVV10, in Cartesian Å, and without its 102 deepest atoms.", "cell": [[11.709, 0.0, 0.0], [4.018, 10.997, 0.0], [0.0, 0.0, 32.0]], "added": ["Br 8.55 10.04 16.06", "Br 7.86 5.51 15.63"], "others": ["O 13.14 9.17 14.90", "O 11.70 0.01 14.89", "O 2.59 1.82 14.88", "O 5.21 3.66 14.86", "O 10.51 7.34 14.84", "Sn 14.43 10.09 13.72", "Sn 11.83 8.30 13.71", "Sn 3.90 2.71 13.71", "Sn 1.30 0.89 13.71", "O 11.80 2.66 13.61", "Sn 6.45 4.52 13.61", "O 3.91 8.33 13.61", "O 9.18 0.83 13.61", "O 2.72 4.48 13.60", "O 13.00 6.53 13.60", "O 7.76 2.88 13.59", "Sn 9.26 6.49 13.59", "O 10.36 4.70 13.58", "O 5.36 6.29 13.58", "Sn 8.56 10.08 13.56", "O 5.16 1.08 13.47", "O 7.94 8.06 13.46", "O 10.65 9.99 13.46", "O 6.48 10.17 13.46", "Sn 12.40 4.59 13.31", "Sn 3.31 6.41 13.30", "Sn 7.16 0.92 13.30", "Sn 9.79 2.74 13.29", "Sn 5.93 8.25 13.29", "O 7.87 5.46 12.38", "O 13.16 9.15 12.26", "O 2.57 1.87 12.26", "O 11.67 0.03 12.26", "O 5.18 3.68 12.23", "O 10.56 7.32 12.22", "O 8.56 10.07 11.44", "O 12.40 4.59 11.33", "O 3.33 6.42 11.32", "O 9.78 2.75 11.32", "O 7.19 0.94 11.31", "O 5.91 8.23 11.31"]}, "run_times": ["r²SCAN+rVV10 relaxation of the starting surface in our DFT code, with other functionals' single points (144 atoms): 1,096 s on 16 vCPUs (AMD EPYC).", "r²SCAN+rVV10 relaxations of a gas in our DFT code, with other functionals' single points, 4 runs (2 to 3 atoms): 143 to 800 s each on 8 vCPUs (AMD EPYC).", "relaxations with the treatment undone, on the learned potential PET-MAD-S (1.6): 201 s on 16 vCPUs (AMD EPYC).", "HSE06 single points in our DFT code, from r²SCAN+rVV10's states (144 atoms): 2,772 s on 32 vCPUs (AMD EPYC 9755).", "basin hopping on the learned potentials PET-MAD-XS and PET-MAD-S (1.6), 2 runs (145 atoms): 1,386 to 1,563 s each on 16 vCPUs (AMD EPYC, Intel Xeon).", "r²SCAN+rVV10 relaxations of a coverage's candidates in our DFT code, with other functionals' single points, 2 runs (145 atoms): 1,165 to 2,117 s each on 16 vCPUs (AMD EPYC, Intel Xeon).", "relaxations with a learned potential, and not DFT (145 atoms): 1 s on one shared H100.", "a look for atoms to remove, on the learned potential PET-MAD-S (1.6): 2 s on 16 vCPUs (Intel Xeon).", "HSE06 single points in our DFT code, from r²SCAN+rVV10's states (145 atoms): 55 s on one H100."]}